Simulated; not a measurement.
{"formula": "Y2CrGaC", "space_group": "P4/mmm", "property": "plasma frequency and Fermi velocity", "method": {"name": "r²SCAN", "program": "The DFT code and BoltzTraP2 26.3.1", "known_error": "In our tests on 28 metals, its plasma frequencies missed the measured ones by 13% in the median and were mostly too high, most of all in the magnets Fe and FeSn, at 1.7 and 2.6 times the measured."}, "notes": ["BoltzTraP2 interpolated the bands from 273 irreducible k-points. The sums over the Fermi surface are at 300 K, without spin–orbit coupling. The plasma frequency is Drude's, unscreened. All electrons are taken to have one mean free path λ, which isn't calculated. Correlations that make electrons heavier are left out.", "These are the figures of the magnetic order that is given, and can change much with that order.", "The remaining notes are on the crystal's structure and ground state.", "r²SCAN puts the magnetic metals Cr, Fe and Co too low in energy beside many of their compounds, so one that has been made can seem unstable, most of all where that element is among its competing phases.", "r²SCAN can give a metal moments that are too large, or that the real one lacks, and can choose the wrong order."], "structure": {"cell": {"a": 4.958, "c": 3.918}, "sites": [["Y", "2e", 0, 0.5, 0.5], ["Cr", "1a", 0, 0, 0], ["Ga", "1c", 0.5, 0.5, 0], ["C", "1b", 0, 0, 0.5]], "relaxed_in": "r²SCAN", "starting_structure": "a calculated one from the Alexandria database"}, "values": {"plasma_frequency_eV": 2.59, "rms_fermi_velocity_1e5_m_per_s": 3.36, "resistivity_times_mean_free_path_1e-16_ohm_m2": 27.4, "lowest_plasma_frequency_eV": 2.09, "highest_plasma_frequency_eV": 3.38, "resistivity_times_mean_free_path_along_best_axis_1e-16_ohm_m2": 17.1, "resistivity_times_mean_free_path_along_worst_axis_1e-16_ohm_m2": 39.0}, "ground_state": {"method": "r²SCAN", "program": "dft", "energy_above_hull_meV_per_atom": 52, "magnetic_order": "antiferromagnetic"}, "notes_on_the_results": {"notes": ["The plasma frequency is 2.09 eV in the ab plane and 3.38 along c, with a root mean square of 2.59. On their own k-mesh, these sums have 0.44 states per eV and atom at the Fermi level.", "The resistivity times λ is 39.0 × 10⁻¹⁶ Ω m² in the ab plane and 17.1 along c, with a harmonic mean of 27.4."]}, "run_times": {"this_property": ["r²SCAN single point with band energies, 5 runs (10 atoms, 448 k-points, spin-polarised): from 17 s to 26 s (both of those: bands at 320 k-points) on 16 vCPUs, summing to 1.8 min.", "BoltzTraP2, band interpolation and Boltzmann transport, 3 runs (10 atoms, 10 bands): from 5 s (54 irreducible k-points) to 5 s (273 irreducible k-points) on 4 vCPUs (AMD EPYC), summing to 15 s.", "Together these used 29 vCPU-minutes."]}}